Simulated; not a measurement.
{"formula": "Ca3(BO3)2", "space_group": "R-3c", "property": "point defect", "of": {"defect": "Be on B's site"}, "method": {"name": "HSE06 supercell at one k-point, with the atoms held where r²SCAN left them after a search in PBEsol, and corrected for its size", "program": "VASP 6.6.1, with our DFT code for the band gap and the permittivities, and pydefect 0.10.1 for the correction", "known_error": "Only two deep acceptors' levels were checked, which were 0.06 and 0.13 eV deeper than measured; it binds localised holes less deeply than our study in r²SCAN, by up to 2 eV in the widest gaps."}, "notes": ["Charges from +1 to −1 were calculated, in a supercell of 88 atoms whose images lie 10.7 Å apart. There, at one mean-value k-point, away from Γ, VASP relaxed nine defect structures with PBEsol, and then, with r²SCAN, the best at each charge that the defect held. A relaxation stops, often at its first step in the second functional, once it is predicted to gain under 4 meV more in the first or 8 meV in the second, and that gain is counted. One that runs out of steps may have up to 50 meV left. The size correction (after Kumagai and Oba) uses a static permittivity of 9.1 to 12.4 by axis.", "This Be has no valence electron left to give once the defect's charge is −1, so at +1 the further holes are on the host's atoms. Only the nearest neighbours are listed, so longer bonds may be left out.", "The remaining notes are on the crystal's structure and ground state.", "The gap in r²SCAN is typically 20 to 30% too narrow, by our tests."], "caution": "Some of these results are doubtful; see the notes after them.", "structure": {"cell": {"a": 8.624, "c": 11.773}, "sites": [["Ca", "18e", 0.3586, 0, 0.25], ["B", "12c", 0, 0, 0.1174], ["O", "36f", 0.0129, 0.1663, 0.385]], "relaxed_in": "r²SCAN", "starting_structure": "a measured one from the Crystallography Open Database"}, "values": {"host_band_gap_eV": 6.75, "stable_charges": [1, 0, -1], "further_charges_may_be_stable": true, "transition_levels": [{"charges": "+1/0", "above_valence_band_eV": 0.69, "below_conduction_band_eV": 6.06}, {"charges": "0/-1", "above_valence_band_eV": 0.98, "below_conduction_band_eV": 5.78}]}, "ground_state": {"method": "r²SCAN", "program": "our DFT code", "energy_above_hull_meV_per_atom": 0, "magnetic_order": "none"}, "notes_on_the_results": {"notes": ["VASP then ran HSE06 on three of the defect's structures and on the perfect cell, with the atoms held. Those are the states that were stable in r²SCAN or might become so, and the hybrid hasn't tested any other charge. The valence-band top is the perfect cell's highest level, moved by r²SCAN's step from its k-point to the true top, and the gap of 6.8 eV is HSE06's by our DFT code.", "As the Fermi level rises through the gap, the defect's charge goes from +1 to 0, then −1. (+1/0) lies 0.69 eV above the valence-band top and 6.06 eV below the conduction-band bottom. (0/−1) lies 0.98 eV above the valence-band top and 5.78 eV below the conduction-band bottom.", "Counting from the valence-band top, the study from r²SCAN's energies, in the same gap, has (0/−1) at 1.63 eV. That study's energy at a charge of 0 isn't plain r²SCAN's, whose self-interaction tends to spread a carrier. The trapped hole's energy is taken from its orbital, as calculated in the same structure without that carrier.", "At a charge of −1, it has 3 O at 1.54 Å, where B had 3 O at 1.38 Å. At a charge of 0, with one unpaired electron and 90% of the atoms' spin on two O, it has 3 O at 1.48 to 1.54 Å, where B had 3 O at 1.38 Å. At a charge of +1, it has 3 O at 1.42 to 1.57 Å, where B had 3 O at 1.38 Å, and lies 0.5 Å off the site, and one O atom has moved 1.2 Å off its site, and two O have formed a bond of 1.56 Å.", "With self-interaction taken out, the study in r²SCAN traps a hole 1.63 eV from the valence-band top, at a charge of 0. Methods can differ by half an eV or more on such a carrier, even on one structure.", "No starting structure put a second hole into the first one's distortion, so a state with two may lie lower than any here, which would deepen its level or add one.", "In the study in r²SCAN, the last hole at a charge of +1 is bound hardly more deeply, if at all, than one that traps itself in the perfect crystal, which gains 0.70 eV with its self-interaction avoided. So it may belong or pass to the host, and that charge may not be stable. HSE06 often makes so wide a gap too narrow, by a few tenths of an eV or, in the widest, by over 2 eV, so levels may lie further from one edge or both than is given, and one just inside the true gap may be missed.", "The remaining notes are on the crystal's structure and ground state.", "Learned potentials relaxed some other structures of this formula and put them higher, and DFT didn't calculate them, so one may still be lower."]}, "run_times": {"this_property": ["Our DFT code, r²SCAN single point (22 atoms, 50 k-points): 4 s on 4 vCPUs (AMD EPYC 9R45).", "Our DFT code, HSE06 single point with band energies (22 atoms, 3×3×3 k-mesh, bands at 1 k-point): 49 s on 16 vCPUs (AMD EPYC).", "Our DFT code, r²SCAN single point with band energies (22 atoms, 108 k-points, bands at 4 k-points): 10 s on 4 vCPUs (AMD EPYC).", "Our DFT code, r²SCAN DFPT Γ-point phonons, permittivity and Born charges with their ground state (22 atoms, 50 k-points, further k-points of its own for the field's response): 35 s on 16 vCPUs (AMD EPYC).", "pydefect, finite-size charge corrections, 15 runs: 2 to 4 s each on 4 vCPUs, summing to 40 s.", "Its runs, timed or not, include those on the perfect crystal, and the semilocal search for the defect's structures."]}}